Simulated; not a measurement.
{"formula": "Sc6Pt5In", "space_group": "Cmmm", "property": "orbital make-up of the electronic states", "method": {"name": "r²SCAN, with Löwdin's projections of the states", "program": "our DFT code", "known_error": "In our tests on 61 crystals, our DFT code and VASP agreed within 0.05 eV on a centre and 1 point on a share nine times in ten, but another choice of orbitals often changes a share by 10 to 60% of itself, and typically moves a centre by 0.1 eV, or by 0.3 for an early metal's d and 0.7 for a metal's p."}, "notes": ["Our DFT code projects the states on free atoms' orbitals, made orthogonal by Löwdin's method, and our own script averages over energy, so counts and shares are approximate.", "A shell's centre is the mean energy of the middle 80% of its filled states, over all its element's atoms, and its marks are the means around their 10% and 90% points. Its count includes its share of the bonds, so a formally empty shell has one too.", "Energies are from the Fermi level, and states are counted down to −12 eV, or −17 for Sc 3d, In 5s and In 5p. A shell may have gaps between its marks, so its centre is a mean and needn't be a level. Weight in a distant band can pull a mark far out, and the centre too.", "Densities of states are of both spins, and are converged to about 5%, except beside narrow peaks and in dips. Those at the Fermi level are averaged over about 0.1 eV, so beside a steep edge they take in its tail.", "The rest of the states lies in shells that aren't named, such as most elements' outer s, or in no orbital, as between the atoms. Most metals' empty p shells aren't projected on, so their neighbours' counts and shares take in part of that weight.", "The d shell of Sc is wide enough to take in part of the neighbours' states, so its weight in the filled states and at the Fermi level can be too high.", "These states are calculated without spin–orbit coupling, which would split In 5p and Pt 5d."], "values": {"filled_shells": {"Sc 3d": {"electrons_per_atom": 1.8, "centre_eV": -2.73, "lower_mark_eV": -5.1, "upper_mark_eV": -0.3}, "Pt 5d": {"electrons_per_atom": 9.0, "centre_eV": -3.71, "lower_mark_eV": -4.8, "upper_mark_eV": -2.3}, "In 5s": {"electrons_per_atom": 1.2, "centre_eV": -6.34, "lower_mark_eV": -8.1, "upper_mark_eV": -2.0}, "In 5p": {"electrons_per_atom": 2.7, "centre_eV": -2.84, "lower_mark_eV": -5.6, "upper_mark_eV": -0.5}}, "states_at_the_fermi_level_per_eV_per_atom": 0.56, "mean_states_per_eV_per_atom_in_ranges_from_the_fermi_level": {"−1.5 to 0 eV": 0.5, "−0.3 to 0 eV": 0.57, "0 to 0.3 eV": 0.57, "0 to 1.5 eV": 0.93}, "shares_at_the_fermi_level_percent": {"Sc 3d": 52, "Pt 5d": 17, "In 5p": 8, "In 5s": 1, "the rest": 23}, "states_at_the_fermi_level_per_eV_per_atom_of_its_element": {"Sc 3d": 0.57, "Pt 5d": 0.23, "In 5s": 0.034, "In 5p": 0.5}}, "structure": {"cell": {"a": 4.689, "b": 14.3, "c": 6.593}, "sites": [["Sc", "4k", 0, 0, 0.232], ["Sc", "8n", 0, 0.3268, 0.249], ["Pt", "2b", 0.5, 0, 0], ["Pt", "4i", 0, 0.1708, 0], ["Pt", "4j", 0, 0.1462, 0.5], ["In", "2c", 0.5, 0, 0.5]], "relaxed_in": "r²SCAN", "starting_structure": "a calculated one from the Alexandria database"}, "ground_state": {"method": "r²SCAN", "program": "our DFT code", "energy_above_hull_meV_per_atom": 40, "magnetic_order": "none"}, "notes_on_the_results": {"notes": ["Within 1.5 eV of the Fermi level the density of states, per eV and atom and averaged over about 0.1 eV, is highest (1.56) at the upper end of that range. Within 1.5 eV of the Fermi level it is lowest (0.39) at the lower end of that range."]}, "run_times": {"this_property": ["Our DFT code, r²SCAN single point with density of states (12 atoms, 384 k-points, 2,250-point k-mesh for the density of states): 65 s on 16 vCPUs (AMD EPYC)."]}}